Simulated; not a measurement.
{"defect": "interstitial C", "place": "1.5 Å into the 4H-SiC from interface 1, the Si face, (0001), of 4H-SiC under SiO₂", "stack": "SiO₂ on the polar faces of 4H-SiC (model 3)", "series": ["interstitial C in a stack of SiO₂ on the polar faces of 4H-SiC (model 3), by its depth at interface 1, the Si face, (0001), of 4H-SiC under SiO₂"], "model": "The clean cell has 280 atoms and is 11.1 × 11.1 Å in the plane. It repeats 15 Å of 4H-SiC and 12 Å of amorphous SiO₂, with no vacuum. In the plane the 4H-SiC has r²SCAN's lattice constant (a = 3.078 Å). The film is one small, fully bonded network of about 2.2 g/cm³, which stands in for the glass. Interface 1 has 11 Si–O bonds to the film, with one C adatom on a hollow between three Si (the H3 site). Interface 2 has six C–Si and three C–O bonds to the film. The cell is one of 48 networks that were annealed by switching bonds under a model of springs, with eight H atoms on chosen sorts of site. The learned potential PET-MAD relaxed the lowest, and r²SCAN chose among eight for a low energy, a clean gap, a small field in the channel and a usual density. The cell was aged until 47 anneals and pushes with PET-MAD proposed nothing that r²SCAN put 0.01 eV lower. r²SCAN then relaxed its atoms and its period. A real interface has many local structures, and this is only one.", "method": "Plane-wave PAW DFT in our DFT code, with waves that fade out about a cutoff of 510 eV and end at 561, the one k-point (¼, ¼, ¼) and 0.01 eV of Gaussian smearing. The meta-GGA r²SCAN and the screened hybrid HSE06 each relaxed all the atoms, at a fixed lattice. The learned potential PET-MAD, which knows no charge, relaxed 76 starts near this site and proposed 32 forms. Rough neutral single points, and then the relaxed states' orbitals, suggested which charges could be stable with the Fermi level between about -1.6 and 4.8 eV on HSE06's scale below. No charge past ±4 was tried, nor past ±2 in a cell that differs from the clean one only by an O atom or an added H. r²SCAN relaxed the likeliest forms, and some that were built by rule, with the charge +4, +3, +2, +1, 0, −1 or −2. In each charge that it held, it also relaxed any new form among the lowest two that another learned potential found from those forms and 32 or more distortions. That search had two rounds, whose starts and forms are counted together, repeats included. The second had more and other distortions, and handed up to twice as many forms to r²SCAN. HSE06 relaxed the lowest of them and further starts, with the charge +2, +1, 0, −1 or −2. Each charge's lowest state was then solved again, in every functional, with a free spin and a search for lower electronic states. A charge counts only if it stays at the defect. Its periodic images are removed by this study's own solution of Komsa and Pasquarello's model, with a Gaussian charge and a fitted dipole between layers of calculated permittivity, lined up at the far atoms. As a check, HSE06 relaxed each state again in a cell of twice the area, without that search. A layer's band edges are calculated apart, in the same functional on a k-mesh, and lined up by the potential at its inner atoms. They are the bulk material's, and lack a thin layer's confinement, though a monolayer's are those of the lone sheet. A crystal's have r²SCAN's shift from spin–orbit coupling, which nothing else has, and a glass's lie in the tails of its bands. No energy has vibrations or temperature.", "known_errors": "Against 10 measured levels of dangling bonds at Si and SiC under SiO₂, HSE06 was 0.58 eV off on average (28% of the gap). That failed our check, as it did no better between like cases than predicting no change. On Si its +1/0 levels were on average 0.31 eV too low (28%), and its 0/−1 levels 0.13 eV too high (12%). On SiC those of a C adatom over a second-layer C, which may not be the measured centre, were 2.01 eV too high (62%). On the hollow site, which was tried afterwards, its +1/0 level was 0.43 eV too low (13%), and its 0/−1 level 0.92 eV too high (28%). Against 46 measured levels of main-group defects in bulk crystals, placed in the middle of such stacks' channels, HSE06 gave a value for 43, and was 0.13 eV off on average (7% of the gap). That missed our marks, but beat predicting no change between like cases. Against 24 measured levels of transition metals placed likewise, HSE06 was 0.18 eV off on average (13% of the gap). That passed our check. Against 9 measured levels in insulators, which are less surely assigned, HSE06 gave a value for 7, and was 0.54 eV off on average (8% of the insulator's calculated gap), mostly too low. That missed our marks, but beat predicting no change between like cases. Against 36 measured valence offsets at insulators, HSE06 was 0.73 eV off on average (36% of their size), mostly too low. That missed our marks, but beat predicting no change between like cases. HSE06's isotropic hyperfine couplings were a median of 22% from 9 measured ones. That missed our marks, but beat predicting no change between like cases. This stack's HSE06 barrier for holes from 4H-SiC into amorphous SiO₂, at its (0001) face, is 0.30 eV (11%) under the median of 4 laboratories' measurements, which span 1.1 eV. This stack's HSE06 barrier for electrons from the valence edge of 4H-SiC into amorphous SiO₂, at its (0001) face, is 1.05 eV (18%) under one laboratory's measurement. A 4×4 k-mesh moved r²SCAN's formation energies of seven defects by up to 0.03 eV (about 1%) in a stack on Si that is 12 Å wide, and a Si vacancy's by 0.18 eV (about 5%) in one of 11 Å. The search for forms had one round unless the method says two, and it can miss a lower one, above all in a glass. After one round, a harder search put some charge over 0.1 eV lower in r²SCAN in 18 of 70 random defects, by 0.55 eV on average (19% of those formation energies) and up to 1.3. After two, a third round did so in 8 of 50 others, by 0.47 eV on average (23% of those formation energies) and up to 1.0. A state with fewer than two unpaired electrons had our DFT code's light search for lower electronic states, and its standard one lowered none of 180 such states. In 139 defects, VASP's r²SCAN levels on the same structures differed by 0.02 eV on average (0.8% of the first layer's HSE06 gap).", "notes": ["In charge +2 and +1 the atoms ended in different forms in HSE06 and r²SCAN, so part of their difference is one of structure.", "In HSE06's charge +1 the added atom has displaced one of the stack's own, which leaves C155 as the interstitial. ", "In charge +1 it lies 1.1 Å into the amorphous SiO₂ from interface 1, the Si face, (0001), of 4H-SiC under SiO₂.", "In charge −1 it lies 0.2 Å into the 4H-SiC from interface 1, the Si face, (0001), of 4H-SiC under SiO₂.", "In charge −2 it lies 0.2 Å into the 4H-SiC from interface 1, the Si face, (0001), of 4H-SiC under SiO₂."], "conventions": "Edges, levels and orbitals count from each functional's own valence edge of 4H-SiC, where that layer comes nearest to the defect. A formation energy has the Fermi level there, and exchanges atoms with graphite. A solid element has its r²SCAN structure, a dense k-mesh, and no spin unless it's Cr, Mn, Fe, Co or Ni. Atoms keep their numbers in the clean stack. The near atoms' places count from the defect's centre, with z across the layers. Each is at its periodic image nearest that, so a bond may cross the cell's edge. An IAO charge is an atom's charge in our DFT code's intrinsic atomic orbitals. A distortion includes any shift of whole layers against each other, which so small a cell can exaggerate.", "band_edges_eV": {"HSE06": {"4H-SiC": {"valence": 0.0, "conduction": 3.13}, "amorphous SiO₂": {"valence": -2.5, "conduction": 4.97}}, "HISS": {"4H-SiC": {"valence": 0.0, "conduction": 3.67}, "amorphous SiO₂": {"valence": -2.87, "conduction": 5.67}}, "TASK": {"4H-SiC": {"valence": 0.0, "conduction": 2.96}, "amorphous SiO₂": {"valence": -2.29, "conduction": 6.21}}, "r²SCAN": {"4H-SiC": {"valence": 0.0, "conduction": 2.6}, "amorphous SiO₂": {"valence": -2.06, "conduction": 4.3}}, "G₀W₀ from HSE06, in the bulk crystal, on HSE06's scale, with no like correction to the defect's levels": {"known_error": "G₀W₀'s edges aren't shown to be better than the hybrids'. It has no vertex terms or vibrations, its gap of Si is 1.41 eV, or 26% over the 1.12 measured at room temperature, and a start from r²SCAN made seven crystals' gaps 6 to 15% narrower.", "4H-SiC": {"valence": -0.68, "conduction": 3.01}}}, "lowest held charges as the Fermi level rises through the gap of 4H-SiC": {"HSE06": ["+2", "+1", "0", "−1", "−2"], "HISS": ["+2", "+1", "0", "−1", "−2"], "TASK": ["+1", "0", "−1", "−2"], "r²SCAN": ["+2", "+1", "0", "−1"]}, "charge_transition_levels": [{"charges": "+2/+1", "eV": {"HSE06": 0.29, "HISS": 0.44, "TASK": -0.47, "r²SCAN": 0.03}, "against 4H-SiC": {"in the gap": ["HSE06", "HISS", "r²SCAN"], "under the valence edge": ["TASK"]}, "in_HSE06": {"both_charges_can_be_the_lowest": true, "mass_weighted_distortion_angstrom_root_u": 13.7, "note": "The two charges differ in their bonds, so the distortion and any relaxation energy include that rebonding, which may have a barrier.", "from the edges of 4H-SiC, eV": {"over_valence": 0.29, "under_conduction": 2.84}, "from the edges of amorphous SiO₂, eV": {"over_valence": 2.8, "under_conduction": 4.67}, "at the fixed atoms of charge +2": {"vertical_level_eV": 1.28, "relaxation_energy_eV": 0.98}, "eV in a cell of twice the area": 0.28}}, {"charges": "+1/0", "eV": {"HSE06": 1.29, "HISS": 1.44, "TASK": 1.18, "r²SCAN": 0.8}, "against 4H-SiC": {"in the gap": ["HSE06", "HISS", "TASK", "r²SCAN"]}, "in_HSE06": {"both_charges_can_be_the_lowest": true, "mass_weighted_distortion_angstrom_root_u": 10.8, "note": "The two charges differ in their bonds, so the distortion and any relaxation energy include that rebonding, which may have a barrier.", "from the edges of 4H-SiC, eV": {"over_valence": 1.29, "under_conduction": 1.84}, "from the edges of amorphous SiO₂, eV": {"over_valence": 3.8, "under_conduction": 3.68}, "at the fixed atoms of charge +1": {"vertical_level_eV": 2.28, "relaxation_energy_eV": 0.98}, "at the fixed atoms of charge 0": {"vertical_level_eV": 0.56, "relaxation_energy_eV": 0.73}, "eV in a cell of twice the area": 1.18}}, {"charges": "0/−1", "eV": {"HSE06": 2.44, "HISS": 2.89, "TASK": 2.16, "r²SCAN": 2.08}, "against 4H-SiC": {"in the gap": ["HSE06", "HISS", "TASK", "r²SCAN"]}, "in_HSE06": {"both_charges_can_be_the_lowest": true, "mass_weighted_distortion_angstrom_root_u": 3.3, "note": "The two charges differ in their bonds, so the distortion and any relaxation energy include that rebonding, which may have a barrier.", "from the edges of 4H-SiC, eV": {"over_valence": 2.44, "under_conduction": 0.69}, "from the edges of amorphous SiO₂, eV": {"over_valence": 4.94, "under_conduction": 2.53}, "at the fixed atoms of charge 0": {"vertical_level_eV": 3.13, "relaxation_energy_eV": 0.69}, "at the fixed atoms of charge −1": {"vertical_level_eV": 1.36, "relaxation_energy_eV": 1.08}, "eV in a cell of twice the area": 2.39}}, {"charges": "−1/−2", "eV": {"HSE06": 3.06, "HISS": 3.65, "TASK": 2.75, "r²SCAN": 2.66}, "against 4H-SiC": {"in the gap": ["HSE06", "HISS", "TASK"], "over the conduction edge": ["r²SCAN"]}, "in_HSE06": {"both_charges_can_be_the_lowest": true, "mass_weighted_distortion_angstrom_root_u": 4.0, "note": "The two charges differ in their bonds, so the distortion and any relaxation energy include that rebonding, which may have a barrier.", "from the edges of 4H-SiC, eV": {"over_valence": 3.06, "under_conduction": 0.07}, "from the edges of amorphous SiO₂, eV": {"over_valence": 5.57, "under_conduction": 1.91}, "at the fixed atoms of charge −2": {"vertical_level_eV": 2.14, "relaxation_energy_eV": 0.93}, "eV in a cell of twice the area": 3.07}}], "U = E(q+1) + E(q−1) − 2E(q), in eV, by q": {"+1": {"HSE06": 1.0, "HISS": 1.0, "TASK": 1.65, "r²SCAN": 0.78}, "0": {"HSE06": 1.15, "HISS": 1.45, "TASK": 0.98, "r²SCAN": 1.28}, "−1": {"HSE06": 0.62, "HISS": 0.77, "TASK": 0.59, "r²SCAN": 0.58}}, "charge_states": [{"charge": "+2", "formation_energy_eV": {"HSE06": 3.01, "HISS": 2.65, "r²SCAN": 3.55}, "in_HSE06": {"net_spin_moment_mu_B": 0, "atoms": [{"atom": "C281", "bonds_angstrom": {"C152": 1.467, "C155": 1.476, "Si168": 1.814}, "bond_angles_degrees": [105.7, 121.8, 132.0], "iao_charge": -0.14}, {"atom": "C152", "bonds_angstrom": {"C281": 1.467, "Si137": 1.924, "Si178": 1.958, "Si166": 1.984}, "bond_angles_degrees": [102.1, 103.4, 104.1, 108.7, 113.1, 124.5], "iao_charge": -0.74, "iao_charge_in_the_clean_stack": -1.11}, {"atom": "Si168", "bonds_angstrom": {"O253": 1.603, "O254": 1.801, "C281": 1.814, "C154": 1.863}, "bond_angles_degrees": [89.8, 104.0, 108.7, 108.9, 115.1, 127.1], "iao_charge": 1.47, "iao_charge_in_the_clean_stack": 1.26}, {"atom": "C155", "bonds_angstrom": {"C281": 1.476, "Si140": 1.903, "Si173": 1.925, "Si171": 1.975}, "bond_angles_degrees": [100.1, 101.9, 106.8, 114.2, 115.0, 119.1], "iao_charge": -0.75, "iao_charge_in_the_clean_stack": -1.07}], "new_bonds_angstrom": {"C152–C281": 1.47, "C155–C281": 1.48, "Si168–O254": 1.8, "Si168–C281": 1.81}, "broken_bonds_angstrom": {"C152–Si168": 2.87, "C155–Si168": 2.63}, "largest_move_of_a_host_atom_angstrom": {"within 5 Å": 1.24, "beyond": 0.51}, "localised_orbitals": [{"eV": 1.08, "spin": "both", "filling": 0.0, "share_on_the_near_atoms": 0.79, "largest_shares": {"C281": 0.36, "C152": 0.07, "C155": 0.07}}], "included_correction_for_periodic_images_eV": 0.44, "near_atoms_angstrom": {"C155": [-0.48, -0.08, 0.1], "Si173": [1.33, 0.29, 0.63], "C281": [-1.15, -1.29, 0.62], "Si140": [-0.36, 0.02, -1.8], "Si171": [-1.61, 1.32, 0.91], "O254": [1.02, -0.54, 2.31], "Si168": [-0.06, -1.93, 1.92], "C161": [1.8, 2.06, 0.18], "C127": [0.96, -1.23, -2.3], "C158": [2.68, -0.79, 0.05], "C128": [0.11, 1.73, -2.32], "C152": [-2.33, -2.03, 0.16], "C123": [-2.04, -0.46, -2.37], "C154": [0.79, -3.01, 0.66], "C156": [-1.11, 3.0, 0.31], "Si146": [1.83, 2.17, -1.74], "Si143": [2.7, -0.75, -1.8], "Si137": [-2.44, -2.16, -1.75], "Si178": [-3.8, -0.9, 0.8], "O253": [-0.8, -2.4, 3.26], "Si166": [-2.82, -3.85, 0.78]}}, "change of HSE06's formation energy in a cell of twice the area, eV": 0.06, "higher_forms_without_the_electronic_search": {"r²SCAN": [{"eV_higher": 0.17, "net_spin_moment_mu_B": 0, "new_bonds_angstrom": {"C152–C281": 1.48, "C155–C281": 1.49, "Si168–O254": 1.81, "Si168–C281": 1.81}, "broken_bonds_angstrom": {"Si139–C154": 2.38, "C152–Si168": 2.88, "C155–Si168": 2.65}}, {"eV_higher": 0.33, "net_spin_moment_mu_B": 0, "new_bonds_angstrom": {"C153–C281": 1.46, "C155–C281": 1.49, "Si171–C281": 1.79}, "broken_bonds_angstrom": {"C153–Si171": 2.76, "C155–Si171": 2.66}}, {"eV_higher": 0.38, "net_spin_moment_mu_B": 0, "new_bonds_angstrom": {"C155–C281": 1.27, "Si168–C281": 1.89, "Si173–C281": 2.04}, "broken_bonds_angstrom": {"C155–Si168": 2.71, "C155–Si173": 2.45}}, {"eV_higher": 0.64, "net_spin_moment_mu_B": 0, "new_bonds_angstrom": {"C154–C281": 1.48, "C155–C281": 1.46, "Si168–C281": 1.75}, "broken_bonds_angstrom": {"C154–Si168": 2.53, "C155–Si168": 2.73}}]}}, {"charge": "+1", "formation_energy_eV": {"HSE06": 3.31, "HISS": 3.08, "r²SCAN": 3.57}, "in_HSE06": {"net_spin_moment_mu_B": 1, "atoms": [{"atom": "C281", "bonds_angstrom": {"Si168": 1.857, "Si173": 1.879, "Si171": 1.898, "Si140": 1.945}, "bond_angles_degrees": [104.8, 104.8, 110.2, 111.4, 112.4, 112.6], "iao_charge": -1.07}, {"atom": "C155", "bonds_angstrom": {"O253": 1.207, "Si168": 1.939}, "bond_angles_degrees": [140.3], "iao_charge": 0.14, "iao_charge_in_the_clean_stack": -1.07}, {"atom": "Si140", "bonds_angstrom": {"C128": 1.875, "C123": 1.875, "C127": 1.886, "C281": 1.945}, "bond_angles_degrees": [108.8, 109.1, 109.4, 109.5, 109.9, 110.1], "iao_charge": 1.06, "iao_charge_in_the_clean_stack": 1.05}, {"atom": "Si171", "bonds_angstrom": {"O264": 1.658, "C156": 1.875, "C153": 1.888, "C281": 1.898}, "bond_angles_degrees": [105.7, 107.7, 109.8, 110.6, 111.1, 112.1], "iao_charge": 1.28, "iao_charge_in_the_clean_stack": 1.27}, {"atom": "Si173", "bonds_angstrom": {"O254": 1.638, "C158": 1.834, "C161": 1.87, "C281": 1.879}, "bond_angles_degrees": [103.8, 109.0, 109.6, 109.7, 111.6, 113.1], "iao_charge": 1.3, "iao_charge_in_the_clean_stack": 1.29}, {"atom": "Si168", "bonds_angstrom": {"C281": 1.857, "C154": 1.868, "C152": 1.872, "C155": 1.939}, "bond_angles_degrees": [96.1, 109.1, 109.5, 111.3, 113.3, 116.3], "iao_charge": 1.03, "iao_charge_in_the_clean_stack": 1.26}, {"atom": "O253", "bonds_angstrom": {"C155": 1.207, "Si194": 1.796}, "bond_angles_degrees": [135.4], "iao_charge": -0.32, "iao_charge_in_the_clean_stack": -0.9}], "new_bonds_angstrom": {"Si140–C281": 1.94, "C155–O253": 1.21, "Si168–C281": 1.86, "Si171–C281": 1.9, "Si173–C281": 1.88}, "broken_bonds_angstrom": {"Si140–C155": 4.76, "C155–Si171": 3.76, "C155–Si173": 3.67, "Si168–O253": 2.97}, "largest_move_of_a_host_atom_angstrom": {"within 5 Å": 3.01, "beyond": 0.69}, "hirshfeld_spins": {"C155": 0.59, "O253": 0.16, "Si168": 0.09}, "hyperfine_couplings_MHz": [{"atom": "C155", "isotope": "C-13", "isotropic": 242.6, "principal_values": [169.9, 177.1, 380.9]}, {"atom": "O253", "isotope": "O-17", "isotropic": -62.6, "principal_values": [-113.2, -42.6, -32.1]}, {"atom": "Si168", "isotope": "Si-29", "isotropic": -55.2, "principal_values": [-78.8, -44.3, -42.4]}, {"atom": "Si194", "isotope": "Si-29", "isotropic": -60.5, "principal_values": [-71.0, -55.3, -55.3]}], "included_correction_for_periodic_images_eV": 0.1, "near_atoms_angstrom": {"C281": [-0.3, -0.04, 0.27], "Si173": [1.46, 0.4, 0.74], "Si140": [-0.31, -0.04, -1.67], "Si168": [-0.72, -1.78, 0.75], "Si171": [-1.56, 1.22, 0.93], "C158": [2.67, -0.77, 0.01], "C127": [0.95, -1.28, -2.33], "C161": [1.84, 2.14, 0.15], "C128": [0.11, 1.68, -2.29], "O254": [1.66, 0.21, 2.36], "C154": [0.62, -3.0, 0.33], "C123": [-2.02, -0.52, -2.29], "C156": [-1.11, 2.94, 0.33], "O264": [-1.53, 1.29, 2.58], "Si146": [1.83, 2.16, -1.72], "Si143": [2.68, -0.78, -1.81], "C152": [-2.46, -2.24, 0.22], "C153": [-3.26, 0.72, 0.28], "C155": [-0.57, -1.96, 2.68], "O253": [-1.14, -2.47, 3.61], "Si194": [-2.61, -3.48, 3.81]}}, "change of HSE06's formation energy in a cell of twice the area, eV": 0.04, "higher_forms_without_the_electronic_search": {"HSE06": [{"eV_higher": 0.1, "net_spin_moment_mu_B": 1, "new_bonds_angstrom": {"Si140–C281": 1.84, "C155–C281": 1.32, "Si173–C281": 1.91}, "broken_bonds_angstrom": {"Si140–C155": 2.97, "C155–Si173": 2.55}}], "r²SCAN": [{"eV_higher": 0.03, "net_spin_moment_mu_B": 1, "new_bonds_angstrom": {"Si140–C281": 1.95, "C155–O253": 1.22, "Si168–C281": 1.86, "Si171–C281": 1.9, "Si173–C281": 1.88}, "broken_bonds_angstrom": {"Si140–C155": 4.77, "C155–Si171": 3.76, "C155–Si173": 3.66, "Si168–O253": 2.97}}, {"eV_higher": 0.42, "net_spin_moment_mu_B": 1, "new_bonds_angstrom": {"Si140–C281": 1.87, "C155–C281": 1.33, "Si171–C281": 1.9}, "broken_bonds_angstrom": {"Si140–C155": 2.91, "C155–Si171": 2.56}}, {"eV_higher": 0.48, "net_spin_moment_mu_B": 1, "new_bonds_angstrom": {"C153–C281": 1.52, "C155–C281": 1.55, "Si171–C281": 1.75}, "broken_bonds_angstrom": {"C153–Si171": 2.75, "C155–Si171": 2.63}}, {"eV_higher": 0.51, "net_spin_moment_mu_B": 1, "new_bonds_angstrom": {"C152–C281": 1.53, "C155–C281": 1.53, "Si168–O254": 1.84, "Si168–C281": 1.77}, "broken_bonds_angstrom": {"C152–Si168": 2.87, "C155–Si168": 2.62}}]}}, {"charge": "0", "formation_energy_eV": {"HSE06": 4.6, "HISS": 4.52, "r²SCAN": 4.37}, "in_HSE06": {"net_spin_moment_mu_B": 2, "atoms": [{"atom": "C281", "bonds_angstrom": {"C155": 1.401, "Si140": 1.81, "Si173": 1.825}, "bond_angles_degrees": [102.6, 120.0, 137.4], "iao_charge": -0.61}, {"atom": "C155", "bonds_angstrom": {"C281": 1.401, "Si168": 1.818, "Si171": 1.823}, "bond_angles_degrees": [101.8, 103.1, 140.9], "iao_charge": -0.64, "iao_charge_in_the_clean_stack": -1.07}, {"atom": "Si140", "bonds_angstrom": {"C281": 1.81, "C127": 1.869, "C128": 1.871, "C123": 1.874}, "bond_angles_degrees": [103.2, 103.5, 111.1, 111.7, 113.3, 113.6], "iao_charge": 1.08, "iao_charge_in_the_clean_stack": 1.05}, {"atom": "Si173", "bonds_angstrom": {"O254": 1.637, "C158": 1.806, "C281": 1.825, "C161": 1.847}, "bond_angles_degrees": [103.3, 103.4, 104.3, 113.8, 115.3, 116.9], "iao_charge": 1.33, "iao_charge_in_the_clean_stack": 1.29}], "new_bonds_angstrom": {"Si140–C281": 1.81, "C155–C281": 1.4, "Si173–C281": 1.83}, "broken_bonds_angstrom": {"Si140–C155": 3.0, "C155–Si173": 2.53}, "largest_move_of_a_host_atom_angstrom": {"within 5 Å": 0.94, "beyond": 0.37}, "hirshfeld_spins": {"C155": 0.58, "C281": 0.58, "Si168": 0.11, "Si140": 0.11}, "hyperfine_couplings_MHz": [{"atom": "C155", "isotope": "C-13", "isotropic": 33.6, "principal_values": [-0.4, 12.2, 88.9]}, {"atom": "C281", "isotope": "C-13", "isotropic": 18.6, "principal_values": [-15.2, -2.8, 73.7]}, {"atom": "Si168", "isotope": "Si-29", "isotropic": -66.5, "principal_values": [-72.7, -64.1, -62.8]}, {"atom": "Si171", "isotope": "Si-29", "isotropic": -49.6, "principal_values": [-55.5, -47.1, -46.4]}], "localised_orbitals": [{"eV": 0.63, "spin": "up", "filling": 1.0, "share_on_the_near_atoms": 0.84, "largest_shares": {"C281": 0.43, "C155": 0.12}}, {"eV": 0.82, "spin": "up", "filling": 1.0, "share_on_the_near_atoms": 0.83, "largest_shares": {"C155": 0.41, "C281": 0.14}}, {"eV": 2.98, "spin": "down", "filling": 0.0, "share_on_the_near_atoms": 0.77, "largest_shares": {"C281": 0.35, "C155": 0.12}}, {"eV": 3.18, "spin": "down", "filling": 0.0, "share_on_the_near_atoms": 0.73, "largest_shares": {"C155": 0.32, "C281": 0.13}}], "included_correction_for_periodic_images_eV": 0.0, "near_atoms_angstrom": {"C281": [0.0, 0.0, 0.0], "C155": [-0.76, -0.21, 1.16], "Si140": [-0.26, -0.05, -1.79], "Si173": [1.64, 0.43, 0.67], "Si171": [-1.77, 1.31, 1.22], "Si168": [-0.92, -2.02, 1.23], "C158": [2.75, -0.81, -0.04], "C161": [1.88, 2.18, 0.12], "C127": [0.99, -1.3, -2.38], "C128": [0.13, 1.7, -2.33], "O254": [1.82, 0.21, 2.28], "C154": [0.58, -2.96, 0.44], "C123": [-2.01, -0.53, -2.28], "C156": [-1.12, 2.9, 0.39], "Si146": [1.85, 2.17, -1.75], "Si143": [2.71, -0.79, -1.84], "C152": [-2.5, -2.29, 0.25]}}, "change of HSE06's formation energy in a cell of twice the area, eV": -0.07, "higher_forms_without_the_electronic_search": {"r²SCAN": [{"eV_higher": 0.46, "net_spin_moment_mu_B": 0, "new_bonds_angstrom": {"C155–C281": 1.4, "Si168–C281": 1.77, "Si171–C281": 1.87}, "broken_bonds_angstrom": {"C155–Si168": 2.79}}, {"eV_higher": 0.68, "net_spin_moment_mu_B": 0, "new_bonds_angstrom": {"Si140–C281": 1.76, "C155–C281": 1.4, "Si168–C281": 1.99}, "broken_bonds_angstrom": {"Si140–C155": 3.02}}, {"eV_higher": 0.77, "net_spin_moment_mu_B": 0, "new_bonds_angstrom": {"C155–C281": 1.4, "Si168–C281": 1.9, "Si171–C281": 1.93, "Si173–C281": 1.94}, "broken_bonds_angstrom": {"C155–Si168": 2.58, "C155–Si171": 2.52}}, {"eV_higher": 0.88, "net_spin_moment_mu_B": 0, "new_bonds_angstrom": {"C155–C281": 1.38, "Si168–C281": 1.82, "Si173–C281": 1.81}, "broken_bonds_angstrom": {"C155–Si168": 2.59, "C155–Si173": 2.46}}, {"eV_higher": 0.92, "net_spin_moment_mu_B": 0, "new_bonds_angstrom": {"C153–C281": 1.6, "C155–C281": 1.72, "Si171–C281": 1.72}, "broken_bonds_angstrom": {"C153–Si171": 2.67, "C155–Si171": 2.39}}, {"eV_higher": 1.19, "net_spin_moment_mu_B": 0, "new_bonds_angstrom": {"C152–C281": 1.62, "C155–C281": 1.61, "Si168–O254": 1.9, "Si168–C281": 1.75}, "broken_bonds_angstrom": {"C152–Si168": 2.78, "C155–Si168": 2.55}}, {"eV_higher": 2.02, "net_spin_moment_mu_B": 2, "new_bonds_angstrom": {"Si140–C281": 1.93, "C152–C155": 1.68, "C154–C155": 1.65, "C155–C281": 1.69, "Si171–C281": 1.96, "Si173–C281": 1.91}, "broken_bonds_angstrom": {"Si140–C155": 2.93, "C152–Si168": 2.95, "C154–Si168": 2.81, "C155–Si171": 3.08, "C155–Si173": 3.05}}]}}, {"charge": "−1", "formation_energy_eV": {"HSE06": 7.04, "HISS": 7.41, "r²SCAN": 6.45}, "in_HSE06": {"net_spin_moment_mu_B": 1, "atoms": [{"atom": "C281", "bonds_angstrom": {"C155": 1.483, "Si168": 1.742, "Si171": 1.82}, "bond_angles_degrees": [71.7, 114.1, 149.6], "iao_charge": -0.7}, {"atom": "C155", "bonds_angstrom": {"C281": 1.483, "Si140": 1.811, "Si173": 1.82, "Si171": 1.953}, "bond_angles_degrees": [62.2, 101.0, 111.4, 116.5, 121.4, 136.4], "iao_charge": -0.89, "iao_charge_in_the_clean_stack": -1.07}, {"atom": "Si168", "bonds_angstrom": {"O253": 1.654, "C281": 1.742, "C152": 1.898, "C154": 1.916}, "bond_angles_degrees": [99.8, 106.2, 106.7, 112.8, 114.6, 115.5], "iao_charge": 1.28, "iao_charge_in_the_clean_stack": 1.26}], "new_bonds_angstrom": {"C155–C281": 1.48, "Si168–C281": 1.74, "Si171–C281": 1.82}, "broken_bonds_angstrom": {"C155–Si168": 2.71}, "largest_move_of_a_host_atom_angstrom": {"within 5 Å": 0.57, "beyond": 0.47}, "hirshfeld_spins": {"C281": 0.51, "C155": 0.08}, "hyperfine_couplings_MHz": [{"atom": "C281", "isotope": "C-13", "isotropic": 101.9, "principal_values": [39.4, 41.0, 225.2]}, {"atom": "Si140", "isotope": "Si-29", "isotropic": -95.6, "principal_values": [-111.9, -88.1, -87.0]}, {"atom": "Si173", "isotope": "Si-29", "isotropic": -88.0, "principal_values": [-103.9, -80.5, -79.7]}, {"atom": "Si168", "isotope": "Si-29", "isotropic": 28.6, "principal_values": [20.9, 31.0, 33.9]}], "localised_orbitals": [{"eV": 1.5, "spin": "up", "filling": 1.0, "share_on_the_near_atoms": 0.74, "largest_shares": {"C155": 0.31, "C281": 0.17, "Si171": 0.07, "C156": 0.07}}, {"eV": 1.63, "spin": "down", "filling": 1.0, "share_on_the_near_atoms": 0.75, "largest_shares": {"C155": 0.3, "C281": 0.18, "Si171": 0.08, "C156": 0.07}}, {"eV": 1.63, "spin": "up", "filling": 1.0, "share_on_the_near_atoms": 0.82, "largest_shares": {"C281": 0.44, "C155": 0.12}}], "included_correction_for_periodic_images_eV": 0.11, "near_atoms_angstrom": {"C155": [-0.2, 0.22, 0.12], "C281": [-0.8, -0.4, 1.32], "Si140": [-0.29, -0.03, -1.67], "Si173": [1.52, 0.46, 0.67], "Si171": [-1.57, 1.23, 1.08], "Si168": [-0.91, -2.13, 1.25], "C158": [2.68, -0.78, -0.01], "C127": [0.96, -1.29, -2.34], "C128": [0.13, 1.7, -2.32], "C161": [1.89, 2.19, 0.12], "O254": [1.77, 0.26, 2.29], "C123": [-2.01, -0.53, -2.27], "C154": [0.58, -3.02, 0.43], "C156": [-1.12, 2.98, 0.37], "Si143": [2.68, -0.79, -1.81], "Si146": [1.84, 2.17, -1.74], "C152": [-2.51, -2.32, 0.26], "O253": [-1.24, -2.64, 2.79]}}, "change of HSE06's formation energy in a cell of twice the area, eV": -0.12, "higher_forms_without_the_electronic_search": {"r²SCAN": [{"eV_higher": 0.11, "net_spin_moment_mu_B": 1, "new_bonds_angstrom": {"C155–C281": 1.48, "Si168–C281": 1.84, "Si171–C281": 1.91, "Si173–C281": 1.86}, "broken_bonds_angstrom": {"C155–Si168": 2.57, "C155–Si173": 2.32}}, {"eV_higher": 0.19, "net_spin_moment_mu_B": 1, "new_bonds_angstrom": {"C155–C281": 1.47, "Si168–C281": 1.89, "Si171–C281": 1.85, "Si173–C281": 1.87}, "broken_bonds_angstrom": {"C155–Si171": 2.57}}, {"eV_higher": 1.12, "net_spin_moment_mu_B": 1, "new_bonds_angstrom": {"C152–C281": 1.65, "C155–C281": 1.61, "Si168–C281": 1.78, "Si171–C281": 2.17}, "broken_bonds_angstrom": {"C152–Si168": 2.75, "C155–Si168": 2.64}}]}}, {"charge": "−2", "formation_energy_eV": {"HSE06": 10.1, "HISS": 11.06, "r²SCAN": 9.11}, "in_HSE06": {"net_spin_moment_mu_B": 0, "atoms": [{"atom": "C281", "bonds_angstrom": {"C155": 1.558, "Si168": 1.778, "Si171": 1.861, "Si173": 1.906}, "bond_angles_degrees": [64.5, 67.9, 103.9, 104.0, 122.2, 124.4], "iao_charge": -0.92}, {"atom": "C155", "bonds_angstrom": {"C281": 1.558, "Si140": 1.706, "Si173": 1.873, "Si171": 1.926}, "bond_angles_degrees": [63.6, 66.8, 102.8, 121.8, 130.5, 151.1], "iao_charge": -0.99, "iao_charge_in_the_clean_stack": -1.07}, {"atom": "Si168", "bonds_angstrom": {"O253": 1.679, "C281": 1.778, "C152": 1.926, "C154": 1.937}, "bond_angles_degrees": [102.3, 108.0, 108.5, 111.2, 112.2, 114.3], "iao_charge": 1.26, "iao_charge_in_the_clean_stack": 1.26}], "new_bonds_angstrom": {"C155–C281": 1.56, "Si168–C281": 1.78, "Si171–C281": 1.86, "Si173–C281": 1.91}, "broken_bonds_angstrom": {"C155–Si168": 2.63}, "largest_move_of_a_host_atom_angstrom": {"within 5 Å": 0.56, "beyond": 0.36}, "localised_orbitals": [{"eV": 2.22, "spin": "both", "filling": 1.0, "share_on_the_near_atoms": 0.83, "largest_shares": {"C155": 0.29, "C281": 0.21, "Si171": 0.08, "Si173": 0.05}}, {"eV": 2.37, "spin": "both", "filling": 1.0, "share_on_the_near_atoms": 0.79, "largest_shares": {"C155": 0.37, "C281": 0.15, "Si140": 0.06}}], "included_correction_for_periodic_images_eV": 0.42, "near_atoms_angstrom": {"C155": [-0.28, 0.24, -0.11], "C281": [-0.37, -0.25, 1.37], "Si173": [1.34, 0.38, 0.82], "Si140": [-0.33, -0.07, -1.79], "Si171": [-1.51, 1.18, 1.03], "Si168": [-0.84, -1.96, 1.23], "C158": [2.6, -0.79, 0.02], "C161": [1.85, 2.15, 0.19], "C127": [0.95, -1.32, -2.39], "C128": [0.11, 1.69, -2.36], "C154": [0.57, -3.01, 0.4], "C123": [-2.06, -0.55, -2.36], "C156": [-1.11, 2.97, 0.39], "O254": [2.14, 0.35, 2.37], "Si146": [1.8, 2.13, -1.68], "Si143": [2.64, -0.79, -1.78], "C152": [-2.48, -2.25, 0.26], "O253": [-1.22, -2.52, 2.76]}}, "change of HSE06's formation energy in a cell of twice the area, eV": -0.11, "higher_forms_without_the_electronic_search": {"r²SCAN": [{"eV_higher": 0.1, "net_spin_moment_mu_B": 0, "new_bonds_angstrom": {"C155–C281": 1.55, "Si168–C281": 1.84, "Si171–C281": 1.78, "Si173–C281": 1.94}, "broken_bonds_angstrom": {"C155–Si171": 2.63}}, {"eV_higher": 1.05, "net_spin_moment_mu_B": 0, "new_bonds_angstrom": {"C154–C281": 1.59, "C155–C281": 1.69, "Si168–Si171": 2.46, "Si168–C281": 1.78}, "broken_bonds_angstrom": {"C154–Si168": 2.87, "C155–Si168": 2.35}}]}}], "to_add_to_HSE06's_formation_energies_eV": {"with C from 4H-SiC that is in equilibrium with the element Si": 0.55}, "charges_tried_and_not_held": {"r²SCAN": {"+4": "a hole lay in the stack's own filled states, wholly or in part", "+3": "a hole lay in the stack's own filled states, wholly or in part"}}, "agreement_of_the_functionals": {"formation_energies_of_one_sign": "5 of 5"}, "run_times": ["r²SCAN relaxation in our DFT code, 54 runs (280 to 281 atoms): 40 to 889 s each on 16 vCPUs (AMD EPYC, AMD EPYC 9755, Intel Xeon).", "search of the defect's forms with the learned potential PET-MAD, 2 runs (281 atoms): 645 to 782 s each on 16 vCPUs (AMD EPYC, Intel Xeon).", "r²SCAN single point with a search for lower states in our DFT code, 6 runs (280 to 281 atoms): 90 to 572 s each on 16 vCPUs (AMD EPYC, AMD EPYC 9755, Intel Xeon).", "r²SCAN rough single points on the proposed forms in our DFT code, 8 runs (281 atoms): 63 to 1,679 s each on 16 vCPUs (AMD EPYC, Intel Xeon, Intel Xeon 6975P-C).", "relaxations with a learned potential, and not DFT, 10 runs (281 atoms): 8 to 19 s each on one shared H100.", "HSE06 relaxation in our DFT code, 9 runs (280 to 281 atoms): 263 to 1,055 s each on 16 vCPUs (AMD EPYC, AMD EPYC 9755, Intel Xeon, Intel Xeon 6975P-C).", "HSE06 single point with a search for lower states in our DFT code (280 atoms): 31 s on one H200.", "HSE06 single point with a search for lower states in our DFT code, 11 runs (281 atoms): 528 to 3,029 s each on 32 vCPUs (AMD EPYC, Intel Xeon).", "HISS single point with a search for lower states in our DFT code, 5 runs (281 atoms): 628 to 1,509 s each on 32 vCPUs (AMD EPYC, Intel Xeon).", "HISS single point with a search for lower states in our DFT code (280 atoms): 70 s on one H200.", "TASK single point with a search for lower states in our DFT code, 6 runs (280 to 281 atoms): 89 to 1,163 s each on 16 vCPUs (AMD EPYC, Intel Xeon).", "HSE06 relaxation in our DFT code (560 atoms): 70 s on one H200.", "HSE06 relaxation in our DFT code, 5 runs (561 atoms): 35 to 93 s each on one H100."]}